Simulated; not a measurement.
{"formula": "K2USnSe4", "space_group": "P2/m", "property": "Mössbauer parameters", "of": {"nucleus": "119Sn"}, "method": {"name": "r²SCAN+rVV10", "program": "dft", "known_error": "In our tests its isomer shifts missed 27 measured ones by 0.12 mm/s on average, and its splittings were typically a quarter off, and too large for tin(II)."}, "notes": ["The parameters are for atoms at rest. Velocities are for the γ ray of 23.87 keV. The splitting has the sign of eQVzz, for the excited level's tabulated quadrupole moment Q of −132 mb (Stone, IAEA, INDC(NDS)-0833, 2021).", "The hyperfine field rests on the calculated magnetic order, leaves out its orbital and dipolar parts, and isn't given as a value. At Sb in Pd₂MnSb it was 15% too large (Phys. Rev. C 13, OSTI 7362589).", "The isomer shift is against CaSnO₃ or SnO₂, from the density at the nucleus by a straight line that is fitted to the measured shifts of 27 sites. How well it ranks similar crystals hasn't been tested.", "Spin–orbit coupling is left out, which can move the gradients at and beside U and Sn. In our tests it moved some heavy elements' by next to nothing, and Bi's in Bi₂Se₃ by over half.", "The gradients are those of the magnetic state, whose order, uneven filling of the orbitals or slight distortion can give a site a gradient or an asymmetry that the structure's symmetry forbids.", "The remaining notes are on the crystal's structure and ground state.", "A partly filled 5f shell has several states in r²SCAN, and a calculation can end in one that is up to 0.1 eV per atom above the lowest, with another gap and another ranking of the magnetic orders.", "The ground state's moments on uranium are the spins alone, without the orbital moments that spin–orbit coupling brings. The real moments on uranium, and their order, may be quite different, or they may vanish.", "r²SCAN puts the filled 5f levels of uranium too high and the empty ones too low, so the real gap may be much wider than r²SCAN's.", "With spin–orbit coupling a gap in r²SCAN+rVV10 is usually too narrow, so it needn't be nearer the real one than the gap without.", "r²SCAN+rVV10 can choose the wrong magnetic order, or give one to a crystal that really has none."], "values": {"sites": {"Sn": {"isomer_shift_mm_per_s": 3.84, "quadrupole_splitting_mm_per_s": -0.13, "Vzz_1e21_V_per_m2": 1.5, "asymmetry": 0.59, "Vzz_axis": "along a", "contact_hyperfine_field_T": null}}}, "structure": {"cell": {"a": 7.511, "b": 4.288, "c": 7.8, "beta": 107.84}, "sites": [["K", "1a", 0, 0, 0], ["K", "1e", 0.5, 0.5, 0], ["U", "1f", 0, 0.5, 0.5], ["Sn", "1g", 0.5, 0, 0.5], ["Se", "2m", 0.2252, 0, 0.7076], ["Se", "2n", 0.2445, 0.5, 0.2916]], "relaxed_in": "r²SCAN+rVV10", "starting_structure": "a calculated one from the Alexandria database"}, "ground_state": {"method": "r²SCAN+rVV10", "program": "dft", "energy_above_hull_meV_per_atom": 6, "magnetic_order": "antiferromagnetic"}, "notes_on_the_results": {"notes": ["At Sn the calculation gives a contact hyperfine field of zero.", "By Löwdin's projections, Sn's valence shell holds 1.90 s and 1.67 p electrons, of which the p orbital along the axis of Vzz holds 0.54 electrons, and the two across it 0.57 each on average. These counts move charge from anions to cations, so they compare only between sites with like neighbours, and to about 0.03 electron. In our tests an imbalance of under 0.2 electron followed the gradient poorly. In a few test crystals an s electron was worth about +3.6 mm/s of shift, and a p electron −0.4."]}, "run_times": {"this_property": ["r²SCAN+rVV10 single point with electric field gradients (16 atoms, 80 k-points, spin-polarised): 3.5 min on 16 vCPUs (Intel Xeon).", "r²SCAN+rVV10 single point (16 atoms, 80 k-points, spin-polarised): 1.8 min on 16 vCPUs (Intel Xeon).", "Together these used 85 vCPU-minutes."]}}